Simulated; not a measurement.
{"fragment": "cyclo[CH(SiI2)CHCHCHCH]", "formula": "SiC5H5I2", "face": "CsCl-type RuSi(110)", "about": "Part of a network of reactions for the thermal atomic layer deposition of RuSi on itself. The slab was cut from the crystal at rev-vdW-DF2's lattice (a = 2.931 Å), and is 6.3 Å thick, with its lowest 50% of atoms held and Ru and Si outermost. In rev-vdW-DF2 it had the lowest surface energy of 8 endings of 5 low-index faces that aren't polar, each in its smallest cell, at chemical potentials midway between those of the film's equilibria with its two neighbouring solids. In rev-vdW-DF2's tests of this slab with Cl, CO and an adatom, a finer k-mesh than the energies' moved an energy of adsorption by up to 0.03 eV (1.5%), a wider cell (where the site was the same) by 0.02 eV (1.1%), and more held layers by 0.04 eV (2.2%), where the percentages are of those energies' mean size. The film is taken to be this form of the crystal, though it may grow in another, or be amorphous.", "method": "Plane-wave PAW DFT. rev-vdW-DF2 made the structures and vibrations, from starts that learned potentials proposed, and r²SCAN+rVV10, optB88-vdW and RPBE are single points on those structures. optB88-vdW is close kin to rev-vdW-DF2, so their agreement shows little, and RPBE has no dispersion, so it binds large fragments too weakly. A star marks what is adsorbed. Each fragment is alone in its cell on a clean face, where a film that grows is crowded and rough. Energies are electronic, with no zero-point energy unless they say so. The slab is Ru32Si32, with its lowest 32 atoms held, in a cell of 0.97 nm² by 25 Å, with a dipole correction. Its k-mesh is 2×2 shifted for structures and 3×3 for energies, which are extrapolated from a Gaussian smearing of 0.2 eV. Each energy had a search for lower electronic states. rev-vdW-DF2's also tested for a magnet, and the other methods have spin only where it found one. Free molecules and solids were relaxed in rev-vdW-DF2 too, in cells and meshes of their own, and each method has one cutoff for them and the slab. Atoms count as bonded within 1.22 times the sum of their covalent radii plus 0.1 Å, and hollows of different stacking aren't told apart. Wavenumbers are with the slab held still, so by the reduced mass the stretch of a bond to one of its atoms is too low, by up to about half where that atom is much the lighter.", "search": "The learned potential PET-MAD relaxed 112 starts, which were made by docking it at random sites. It then tried 96 changes to the lowest. Another learned potential relaxed 144 more starts. DFT relaxed 5 of the proposed structures.", "known_errors": ["Against 9 binding energies of H, O and small molecules on Ru, Rh and Ir, derived from measurements, the mean absolute error was 0.33 eV (29% of the mean size) in rev-vdW-DF2, 0.49 (43%) in r²SCAN+rVV10, 0.33 (29%) in optB88-vdW and 0.29 (25%) in RPBE. In rev-vdW-DF2, all of them were too strong. RPBE's error is mostly that of NH₃ and two alkanes, which it binds too weakly or not at all. In rev-vdW-DF2, 7 differences between them of over 0.2 eV (0.61 on average) were 25% off, and 100% had the right sign. So rev-vdW-DF2 missed our pass mark (0.2 eV and 25%, with differences under 50% off and 85% right in sign). Trends between faces are barely tested. No measured case had a halogen, a precursor or a large ligand, or was on Mo or a compound.", "A random 75 early fragments were searched again, about three times as hard and from another seed. In rev-vdW-DF2 that found a state over 0.1 eV lower (3% of a mean formation energy) in 6 of them, by at most 0.8 eV. The larger ones among them had had about 50 to 65 starts on PET-MAD, where later ones have 112."], "first_starts_that_became_something_else_on_PET-MAD": {"cyclo[CH(SiI)CHCHCHCH]* + I*": 9, "[I][Si]1[CH]2[CH][CH][CH][CH]21* + I*": 3, "[I][Si]1([I])[CH]2[CH][CH][CH][CH]21*": 2, "cyclo[CCHCH(SiI2)CHCH]* + H*": 1}, "formation_energy_eV": {"reaction": "2 HI(g) + SiH4(g) + 5 CH4(g) → cyclo[CH(SiI2)CHCHCHCH]* + 10.5 H2(g)", "rev-vdW-DF2": 1.78, "r²SCAN+rVV10": 2.38, "optB88-vdW": 1.9, "RPBE": 4.79, "range": "3.01 eV, 111% of their mean size (0.60 eV without RPBE)", "signs": "agree"}, "in_rev-vdW-DF2": {"bonded": "Si to 1 Ru and 1 Si; I to 1 Ru; C to 1 Ru (×4)", "bonds_to_the_slab_Å": {"Si2–Ru(s)": [2.35], "Si2–Si(s)": [2.82], "I3–Ru(s)": [2.83], "C6–Ru(s)": [2.29], "C8–Ru(s)": [2.3], "C10–Ru(s)": [2.27], "C12–Ru(s)": [2.39]}, "own_bonds_Å": {"I1–Si2": 2.52, "Si2–I3": 2.64, "Si2–C4": 1.95, "C4–C6": 1.52, "C6–C8": 1.42, "C8–C10": 1.49, "C4–C12": 1.53, "C10–C12": 1.42}, "bader_charge_e": -0.23, "bader_charges_e": {"I1": -0.49, "Si2": 1.41, "I3": -0.34, "C4": -0.6, "C6": -0.12, "C8": -0.13, "C10": -0.12, "C12": -0.12}, "work_function_eV": {"clean": 5.14, "with_it": 4.68}, "d_band_centre_of_the_bonded_atoms_when_clean_eV": -1.33, "largest_move_of_a_slab_atom_Å": 0.24, "wavenumbers_cm-1": "25 38 51 66 86 96 149 166 215 234 290 329 351 381 402 573 646 743 768 783 813 877 917 921 961 970 1040 1053 1074 1142 1224 1297 1321 1371 2849 3078 3082 3096 3109", "poses_and_their_eV_above_it_on_the_structures_mesh": [["Si to 1 Ru and 1 Si; I to 1 Ru; C to 1 Ru (×4)", 0.0], ["I to 1 Ru; Si to 1 Ru and 1 Si; C to 1 Ru (×4)", 0.0], ["I to 1 Ru (×2); Si to 1 Ru", 0.13], ["Si to 1 Ru; I to 1 Ru; C to 1 Ru (×2)", 0.15]], "structure_Å": "I1 0.00 0.00 4.05; Si2 0.36 1.62 2.14; I3 2.53 2.97 2.76; C4 -0.86 3.06 2.62; H5 -0.80 3.04 3.74; C6 -2.30 2.80 2.25; H7 -2.81 1.91 2.63; C8 -2.97 4.04 2.12; H9 -4.00 4.22 2.41; C10 -1.95 5.13 2.15; H11 -2.19 6.13 2.53; C12 -0.67 4.53 2.26; H13 0.20 5.07 2.64; Si(s) -0.26 3.09 -0.18; Ru(s) 0.58 0.76 -0.03; Ru(s) 2.32 3.11 -0.06; Ru(s) -2.82 3.09 0.03; Ru(s) -1.11 5.37 0.06"}, "run_times": ["a search for a fragment's poses with the learned potential PET-MAD (77 atoms): 407 s on 16 vCPUs (AMD EPYC).", "relaxations with a learned potential, and not DFT (77 atoms): 25 s on one shared H100.", "rev-vdW-DF2 relaxation of a slab, 6 runs (64 to 77 atoms): 22 to 334 s each on 16 vCPUs (AMD EPYC, Intel Xeon).", "rev-vdW-DF2 single point on a slab, with a search for lower electronic states, 3 runs (64 to 77 atoms): 13 to 308 s each on 16 vCPUs (AMD EPYC, Intel Xeon).", "r²SCAN+rVV10 single point on a slab, with a search for lower electronic states, 2 runs (64 to 77 atoms): 79 to 109 s each on 16 vCPUs (AMD EPYC).", "optB88-vdW single point on a slab, with a search for lower electronic states, 2 runs (64 to 77 atoms): 22 to 34 s each on 16 vCPUs (AMD EPYC).", "RPBE single point on a slab, with a search for lower electronic states, 2 runs (64 to 77 atoms): 19 to 28 s each on 16 vCPUs (AMD EPYC).", "rev-vdW-DF2 force constants of an adsorbate by finite differences in the DFT code, 3 runs (77 atoms): 360 to 726 s each on 16 vCPUs (AMD EPYC, Intel Xeon)."]}